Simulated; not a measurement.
{"film": "amorphous In–Zn oxide (In:Zn = 1:5)", "defect": "an oxygen vacancy", "method": "Plane-wave PAW DFT in VASP 6.6.1, with the potentials In_d, Ga_d_GW, Zn, O and H, at 450 eV, in a periodic amorphous cell of about 72 metal atoms, made self-consistent at the one k-point (¼, ¼, ¼). Each run begins with a rough one in PBEsol, which in a charged cell gives a BRMIX warning, as it starts from neutral atoms. Every run is a single point at a structure that r²SCAN relaxed in our DFT code, in a cell that a learned potential had quenched. A defect's structure is a minimum from a search about one site. It needn't be the lowest there, nor its charge the stable one. The cell has one defect for about 100 O, and a uniform background cancels any charge. Its O are matched to the perfect film's by the least movement, which also names any vacant site, and a distance from the defect is from the nearest of that site and its H. The O K edge is the absorption of X-rays by one O's 1s electron, in the dipole approximation, as the mean of three polarisations. The cell is made self-consistent, without spin, with a whole 1s electron or half of one taken from that O and from the cell, in the meta-GGA r²SCAN or LAK. With that density held, the empty levels are found at four special k-points. A line's energy is its level, plus the cost in total energy of the whole hole in the same functional, plus one constant for each method, which puts crystalline ZnO's highest peak at 537.6 eV, the median of seven published spectra, which span 1.1 eV. Lines are Gaussians, 1 eV wide at half height, and there are no vibrations or excitations of a second electron. Everything is for 528 to 548 eV. The edge is where the cross-section first reaches 0.25 Mb, the mean energy is weighted by it, and a peak is a maximum that stands out by 3% of the highest. An initial-state shift is the depth of r²SCAN's 1s level with no hole, less the mean in the perfect cell. For that, the levels of the half of the atoms that lie furthest from the defect are aligned with the perfect cell's. The O is the hydroxyl's, or at a vacancy the one within 4 Å whose level the vacancy changes most, up or down. It's compared with the O at the same site of the perfect film. A film's spectrum would be the mean over all its O. The initial-state shifts aren't corrected for the charged defect's periodic images or background. In, Ga and Zn count as bonded to O within 2.65, 2.35 and 2.5 Å, and to H within 2.45, 2.2 and 2.25, and H to O within 1.3.", "film's_making": "The film is modelled by 6 cubic, periodic and stoichiometric cells of 150 atoms, with no surface and no hydrogen of their own. A learned potential cooled each from a melt, at 30 K/ps from 1,900 to 700 K, at no pressure. Most compositions were cooled more slowly, but those like this one then tend to crystallise. 2 more of this film's cells were dropped for beginning to crystallise. r²SCAN relaxed the cells to zero pressure, though a cube keeps a shear stress of about 1 GPa, and aged them: it put a vacancy (neutral, and +2) or a proton at each O, or a hydride beside each metal atom, relaxed, undid that and relaxed again, and kept any form that was over 0.04 eV lower with no O–O or metal–metal bond. A wider search can still find lower ones. A sputtered or ALD film isn't made so, and its structure may differ.", "known_errors": "At three sites in r²SCAN with a whole hole, a 3×3×3 mesh in place of the four k-points changed the cross-section by 1% on average, and moved the edge and peaks by at most 0.1 eV, though a faint peak can come or go. No larger cell was tried, and no second code has repeated a spectrum.", "lab_check": "Six measured peaks of crystalline β-Ga₂O₃, In₂O₃ and Mg(OH)₂ were compared with our nearest ones. On the scale that we had fixed beforehand, from the highest peaks of ZnO and MgO, r²SCAN's with a whole hole were 1.0 eV off on average, or 30% of the peaks' spacing, which misses our bar of 15%. That matched different peaks of MgO, so after seeing the spectra we set the scale here on ZnO alone. On it the miss is 0.5 eV (15%) with a whole hole in either functional, which is no fresh test. Half a hole does as well on the oxides, but gives no separate first peak in the hydroxide. The heights weren't checked, and we found no measured spectrum of a film like these or of a defect.", "series": "O K edges: oxygen vacancies in amorphous In–Zn oxide (In:Zn = 1:5)", "cell": {"name": "cell 5, site 104", "atoms_with_no_defect": "In12 Zn60 O78", "side_Å": 12.18, "film's_density_g/cm³": 5.92}, "charge": "+2", "metals_about_the_vacant_site_in_the_perfect_film": "In2Zn2", "atoms_within_4_Å_of_the_defect_or_described_below,_by_their_numbers_in_this_cell,_xyz_in_Å": "the vacant site: 0.00 0.00 0.00; Zn 16: 0.96 -1.12 1.79; Zn 60: -0.27 0.36 -2.36; O 114: -1.71 -0.65 -1.56; In 10: -2.39 0.33 0.18; O 92: -1.28 2.07 0.15; In 8: 1.04 2.44 -0.28; O 90: 1.69 -0.27 -2.14; Zn 37: 2.71 -0.91 -0.59; In 0: -1.12 -2.65 -0.59; O 72: 0.88 2.15 1.83; O 80: 0.24 -2.76 1.04; O 134: 2.65 -0.55 1.36; O 117: -0.45 -0.84 3.01; O 118: 0.02 2.28 -2.23; O 85: -2.48 -1.86 0.80; Zn 55: 0.03 1.13 3.31; O 96: -2.91 0.62 2.19; O 141: 2.97 2.11 -1.04; Zn 48: -0.88 3.32 1.70; O 125: -0.45 -2.98 -2.53; O 110: 2.55 -2.92 -0.77; Zn 26: -1.08 -2.82 2.59", "O": "atom 114", "is": "the most changed O within 4 Å", "neighbours_(and_how_many_O_each_metal_has)": "Zn at 1.94 Å (4 O), Zn at 2.02 Å (4 O), In at 2.11 Å (5 O), In at 2.31 Å (5 O)", "from_the_defect_Å": 2.4, "in_the_perfect_film": "Zn at 1.91 Å (4 O), Zn at 1.99 Å (5 O), In at 2.16 Å (6 O), In at 2.28 Å (5 O)", "moved_from_there_Å": 0.24, "initial-state_shift_in_r²SCAN_eV": 0.57, "of_which_the_change_from_the_perfect_film_eV": 0.78, "absorption_in_the_perfect_film": {"cross-section_in_Mb_at_every_0.5_eV_from_528_eV": {"r²SCAN, whole hole": "0.00 0.00 0.00 0.00 0.00 0.02 0.06 0.16 0.30 0.52 0.87 1.04 0.91 0.84 0.85 0.78 0.74 0.68 0.62 0.58 0.59 0.62 0.63 0.65 0.57 0.46 0.43 0.47 0.49 0.45 0.42 0.42 0.43 0.40 0.36 0.37 0.39 0.42 0.43 0.44 0.43", "r²SCAN, half a hole": "0.00 0.00 0.00 0.01 0.02 0.06 0.13 0.22 0.33 0.58 0.91 0.99 0.92 0.93 0.88 0.86 0.87 0.85 0.77 0.70 0.72 0.75 0.82 0.82 0.66 0.56 0.58 0.61 0.57 0.52 0.50 0.51 0.50 0.44 0.42 0.43 0.47 0.47 0.49 0.49 0.48", "LAK, whole hole": "0.00 0.00 0.00 0.00 0.00 0.02 0.07 0.18 0.31 0.56 0.91 1.03 0.87 0.80 0.82 0.75 0.70 0.64 0.58 0.55 0.56 0.58 0.60 0.62 0.55 0.44 0.42 0.45 0.47 0.44 0.40 0.40 0.42 0.40 0.37 0.36 0.39 0.41 0.43 0.43 0.43"}, "peaks_in_eV_(and_Mb)": {"r²SCAN, whole hole": "533.4 (1.04), 539.4 (0.65), 541.9 (0.49)", "r²SCAN, half a hole": "533.3 (1.00), 539.2 (0.84), 541.5 (0.61)", "LAK, whole hole": "533.4 (1.03), 539.4 (0.62), 541.9 (0.47)"}, "edge_eV": {"r²SCAN, whole hole": 531.84, "r²SCAN, half a hole": 531.68, "LAK, whole hole": 531.79}, "mean_energy_eV": {"r²SCAN, whole hole": 538.72, "r²SCAN, half a hole": 538.81, "LAK, whole hole": 538.68}}, "absorption_with_the_defect": {"cross-section_in_Mb_at_every_0.5_eV_from_528_eV": {"r²SCAN, whole hole": "0.00 0.00 0.00 0.00 0.00 0.01 0.04 0.13 0.30 0.55 0.87 1.17 1.16 1.01 0.93 0.85 0.81 0.74 0.60 0.51 0.49 0.54 0.56 0.53 0.48 0.40 0.36 0.35 0.41 0.45 0.41 0.38 0.39 0.37 0.35 0.33 0.33 0.34 0.38 0.47 0.53", "r²SCAN, half a hole": "0.00 0.00 0.00 0.00 0.01 0.03 0.10 0.22 0.35 0.53 0.85 1.13 1.16 1.09 1.03 1.01 1.06 1.00 0.82 0.66 0.63 0.68 0.69 0.67 0.58 0.49 0.44 0.49 0.55 0.51 0.47 0.47 0.44 0.41 0.38 0.36 0.36 0.38 0.47 0.55 0.57", "LAK, whole hole": "0.00 0.00 0.00 0.00 0.00 0.02 0.06 0.15 0.34 0.59 0.90 1.17 1.11 0.97 0.90 0.82 0.77 0.69 0.56 0.47 0.47 0.50 0.53 0.50 0.45 0.39 0.35 0.34 0.39 0.44 0.41 0.38 0.38 0.37 0.35 0.33 0.33 0.34 0.38 0.47 0.53"}, "peaks_in_eV_(and_Mb)": {"r²SCAN, whole hole": "533.7 (1.20), 538.9 (0.56), 542.5 (0.45)", "r²SCAN, half a hole": "533.8 (1.18), 536.1 (1.06), 539.0 (0.69), 542.0 (0.55)", "LAK, whole hole": "533.6 (1.18), 539.0 (0.53), 542.5 (0.44)"}, "edge_eV": {"r²SCAN, whole hole": 531.88, "r²SCAN, half a hole": 531.6, "LAK, whole hole": 531.79}, "mean_energy_eV": {"r²SCAN, whole hole": 538.4, "r²SCAN, half a hole": 538.49, "LAK, whole hole": 538.37}}, "change_from_the_perfect_film_eV": {"edge": {"r²SCAN, whole hole": 0.04, "r²SCAN, half a hole": -0.08, "LAK, whole hole": 0.0}, "mean energy": {"r²SCAN, whole hole": -0.31, "r²SCAN, half a hole": -0.32, "LAK, whole hole": -0.32}}, "run_times": ["r²SCAN ground state, with core levels and field gradients, in VASP, 2 runs (149 to 150 atoms): 380 to 432 s each on 16 vCPUs (AMD EPYC, Intel Xeon).", "r²SCAN single point with a core hole, and its absorption at that density, in VASP, 2 runs (149 to 150 atoms): 1,242 to 1,697 s each on 16 vCPUs (AMD EPYC, Intel Xeon).", "r²SCAN single point with half a core hole, and its absorption at that density, in VASP, 2 runs (149 to 150 atoms): 1,054 to 1,176 s each on 16 vCPUs (AMD EPYC, Intel Xeon).", "LAK single point with a core hole, and its absorption at that density, in VASP, 2 runs (149 to 150 atoms): 1,262 to 1,503 s each on 16 vCPUs (AMD EPYC, Intel Xeon).", "LAK ground state, with core levels and field gradients, in VASP, 2 runs (149 to 150 atoms): 414 to 424 s each on 16 vCPUs (Intel Xeon)."]}